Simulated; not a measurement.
{"formula": "Y4OsCl4", "space_group": "C2/c", "property": "orbital make-up of the electronic states", "method": {"name": "r²SCAN+rVV10, with Löwdin's projections of the states", "program": "our DFT code", "known_error": "In our tests on 61 crystals, our DFT code and VASP agreed within 0.05 eV on a centre and 1 point on a share nine times in ten, but another choice of orbitals often changes a share by 10 to 60% of itself, and typically moves a centre by 0.1 eV, or by 0.3 for an early metal's d and 0.7 for a metal's p."}, "notes": ["Our DFT code projects the states on free atoms' orbitals, made orthogonal by Löwdin's method, and our own script averages over energy, so counts and shares are approximate.", "A shell's centre is the mean energy of the middle 80% of its filled states, over all its element's atoms, and its marks are the means around their 10% and 90% points. Its count includes its share of the bonds, so a formally empty shell has one too.", "Energies are from the valence-band top, and states are counted down to −12 eV, or −17 for Y 4d and Cl 3p. A shell may have gaps between its marks, so its centre is a mean and needn't be a level. Weight in a distant band can pull a mark far out, and the centre too.", "The shares of the highest filled and the lowest empty state are means over any states that are degenerate with them. Those within 0.3 eV can differ, since a flatter band nearby can outweigh that state.", "The rest of the states lies in shells that aren't named, such as most elements' outer s, or in no orbital, as between the atoms. Most metals' empty p shells aren't projected on, so their neighbours' counts and shares take in part of that weight.", "The d shell of Y is wide enough to take in part of the neighbours' states, so its weight in the filled states can be too high.", "These states are calculated without spin–orbit coupling, which would split Os 5d.", "The remaining notes are on the crystal's structure and ground state.", "With spin–orbit coupling a gap in r²SCAN+rVV10 is usually too narrow, so it needn't be nearer the real one than the gap without."], "caution": "The crystal's structure or ground state is in some doubt; see the notes after the results.", "values": {"filled_shells": {"Y 4d": {"electrons_per_atom": 1.9, "centre_eV": -2.55, "lower_mark_eV": -6.8, "upper_mark_eV": -0.3}, "Os 5d": {"electrons_per_atom": 6.9, "centre_eV": -2.3, "lower_mark_eV": -2.8, "upper_mark_eV": -1.6}, "Cl 3p": {"electrons_per_atom": 5.4, "centre_eV": -6.38, "lower_mark_eV": -7.2, "upper_mark_eV": -5.5}}, "shares_within_0.3_eV_of_the_valence_band_top_percent": {"Y 4d": 82, "Cl 3p": 1, "the rest": 17}, "shares_within_0.3_eV_of_the_conduction_band_bottom_percent": {"Y 4d": 78, "Os 5d": 10, "Cl 3p": 2, "the rest": 10}, "shares_of_the_highest_filled_state_percent": {"Y 4d": 84, "Cl 3p": 1, "the rest": 15}, "shares_of_the_lowest_empty_state_percent": {"Y 4d": 83, "Os 5d": 8, "Cl 3p": 1, "the rest": 9}}, "structure": {"cell": {"a": 12.072, "b": 11.901, "c": 6.491, "beta": 90.37}, "sites": [["Y", "8f", 0.0771, 0.1842, 0.4873], ["Y", "8f", 0.1821, 0.0773, 0.0089], ["Os", "4e", 0, 0.9927, 0.25], ["Cl", "8f", 0.1206, 0.3035, 0.1014], ["Cl", "8f", 0.1958, 0.3844, 0.6014]], "relaxed_in": "r²SCAN+rVV10", "starting_structure": "a calculated one from the Open Quantum Materials Database"}, "ground_state": {"method": "r²SCAN+rVV10", "program": "our DFT code", "energy_above_hull_meV_per_atom": 0, "magnetic_order": "none"}, "notes_on_the_results": {"notes": ["The remaining notes are on the crystal's structure and ground state.", "At its size, the gap in r²SCAN+rVV10 is typically 20 to 40% too narrow, by our tests, and can be under half the real one."]}, "run_times": {"this_property": ["Our DFT code, r²SCAN+rVV10 single point with density of states (18 atoms, 80 k-points, 441-point k-mesh for the density of states): 96 s on 16 vCPUs (Intel Xeon)."]}}